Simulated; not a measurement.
{"material": "amorphous Si₈₉Al₁₁ oxynitride with 82% N", "family": "silicate glasses and oxynitrides", "design": {"base": "Si", "second": "Al", "second_percent": 11, "third": null, "third_percent": 0, "fourth": null, "fourth_percent": 0, "nitrogen": 82}, "nominal_atomic_percent": {"Al": 4.62, "N": 47.54, "O": 10.44, "Si": 37.4}, "method": "One cell of this glass, which learned potentials quenched from the melt and DFT then relaxed. One cell's values scatter about the glass's. Springs kept the hot anions from pairing. So fast a quench leaves more disorder than a real glass has, and the composition may really crystallise or unmix. VASP then calculated the cells in r²SCAN+rVV10 at one k-point, without spin. A cell counts as relaxed if no force is over 0.15 eV/Å. A learned potential proposes how the ions follow a strain or a field, and directions in which it slides are pinned. That can leave one cell's modulus a fifth too high. The moduli are Voigt's averages, an upper bound. Neighbours are counted within 1.32 times the cation's usual distance to its three nearest anions, and their means are over the cations. The mean bond length averages each kind of bond's median. The formation energy is from the elements' crystals and molecules, whose runs had their own cutoff and k-meshes, with no correction. The electrons' responses are plain r²SCAN's. The spectrum is of independent electrons on a finer mesh, with the empty bands raised by HSE06's shift. Tauc's line is fitted where α is 30,000 to 200,000 per cm, and no gap is given where it ends well below the cells' lowest transitions. The index is at 633 nm, from ε∞ in a finite field, with that spectrum's dispersion.", "check_against_measurements": {"summary": "Against measurements on dense films and bulk glasses of oxides and oxynitrides, this method's mean error, and its root-mean-square error in a change, were: density 1% low and 5% (45 cases); Young's modulus 18% low and 21% (29 cases); index 1% high and 3% (34 cases); dielectric constant κ 3% low and 37% (76 cases); Tauc gap 13% low and 23% (31 cases, and 1 with no value). Over amorphous materials of all sorts, they were 1% high and 2% for 50 bond lengths, and 1% high and 13% for 53 coordination numbers. No formation energy or thermal conductivity was compared.", "properties": {"density": {"bar": "met", "least_change_taken_as_resolved": "12%"}, "Young's modulus": {"bar": "missed, with an error in a change of 21% (23% among films), against a bar of 11% and 64% for predicting no change", "least_change_taken_as_resolved": "26%"}, "refractive index": {"bar": "missed, with an error in a change of 4.1% among films, against a bar of 3.5% and 19% for predicting no change", "least_change_taken_as_resolved": "7%"}, "dielectric constant κ": {"bar": "missed, with an error in a change of 37% (45% among films), against a bar of 15% and 90% for predicting no change", "least_change_taken_as_resolved": "57%"}, "Tauc gap": {"bar": "missed, with an error in a change of 23%, against a bar of 9% and 39% for predicting no change", "least_change_taken_as_resolved": "26%"}, "mean bond length": {"bar": "missed, with an error in a change of 2.7% among films, against a bar of 2% and 22% for predicting no change", "least_change_taken_as_resolved": "4%"}, "mean coordination number": {"bar": "missed, with an error in a change of 13% (15% among films), against a bar of 10% and 69% for predicting no change", "least_change_taken_as_resolved": "17%"}}}, "atoms_in_the_cell": {"Al": 4, "N": 46, "O": 11, "Si": 37}, "density_g_per_cm3": 3.012, "youngs_modulus_gpa": 233.155, "mean_coordination": 4.024, "mean_bond_length_angstrom": 1.734, "formation_energy_ev_per_atom": -1.428, "static_dielectric_constant": 9.035, "refractive_index": 1.965, "tauc_gap_ev": 4.724, "bulk_modulus_gpa": 157.513, "shear_modulus_gpa": 93.017, "electronic_dielectric_constant": 3.761, "hse06_gap_between_levels_at_gamma_ev": 4.456, "failures": [], "structure_from_the_learned_potential": {"cubic_cell_side_angstrom": 10.284, "positions_angstrom": {"Al": [[9.808, 8.625, 10.111], [2.902, 7.946, 3.726], [5.35, 5.838, 4.423], [1.997, 1.905, 0.709]], "N": [[4.341, 4.366, 3.971], [4.486, 5.301, 9.391], [5.591, 10.085, 9.968], [7.082, 5.483, 4.897], [0.922, 6.49, 7.071], [4.854, 9.484, 2.303], [0.773, 0.652, 4.843], [7.478, 9.738, 7.949], [4.662, 7.458, 4.134], [5.525, 4.439, 1.464], [7.886, 5.696, 2.343], [9.107, 7.691, 8.506], [10.084, 4.843, 8.898], [0.983, 7.358, 9.903], [4.531, 9.736, 7.528], [2.294, 0.573, 2.455], [9.168, 9.05, 5.83], [2.086, 5.38, 5.267], [8.446, 1.065, 2.183], [2.102, 2.649, 4.582], [0.144, 9.902, 8.208], [7.237, 9.253, 3.592], [2.726, 3.562, 0.42], [1.454, 8.099, 4.883], [6.79, 3.084, 3.059], [2.637, 0.731, 9.572], [3.681, 8.486, 10.097], [10.02, 9.349, 3.113], [5.812, 7.205, 0.985], [3.138, 6.122, 1.176], [2.209, 4.113, 7.998], [5.653, 4.583, 7.116], [7.638, 3.189, 6.632], [0.385, 10.109, 0.596], [7.942, 5.957, 10.088], [0.251, 4.996, 1.253], [0.171, 2.537, 6.822], [8.445, 3.411, 0.744], [4.28, 10.219, 4.576], [8.242, 1.203, 4.977], [2.043, 8.207, 2.106], [8.363, 8.45, 1.094], [0.559, 2.296, 2.091], [6.145, 7.273, 8.044], [9.211, 3.679, 3.767], [0.396, 2.165, 9.665]], "O": [[8.349, 0.803, 9.998], [4.351, 2.015, 2.543], [9.752, 6.177, 4.522], [6.637, 1.985, 8.601], [4.401, 2.749, 8.543], [2.707, 1.104, 6.71], [6.383, 9.101, 5.78], [1.785, 4.475, 2.887], [5.221, 1.843, 6.276], [8.151, 5.726, 7.294], [3.674, 6.391, 7.13]], "Si": [[5.115, 8.792, 0.759], [7.21, 4.15, 1.736], [2.013, 4.876, 1.221], [5.009, 5.944, 7.942], [2.415, 7.591, 0.557], [7.79, 9.781, 5.116], [4.782, 5.801, 0.709], [0.951, 0.483, 9.329], [9.216, 1.768, 0.734], [2.314, 5.498, 6.97], [8.892, 2.325, 6.132], [1.084, 9.569, 2.043], [1.328, 1.56, 3.48], [0.822, 6.589, 5.354], [1.471, 1.755, 5.931], [6.051, 8.909, 7.421], [8.459, 5.356, 3.928], [8.455, 9.601, 2.389], [7.73, 6.674, 8.52], [8.119, 2.135, 3.482], [0.14, 3.872, 2.549], [5.729, 2.815, 7.521], [5.14, 3.397, 2.814], [9.248, 4.799, 0.088], [7.528, 6.959, 1.175], [0.242, 6.567, 8.587], [6.976, 0.548, 9.215], [4.188, 0.575, 6.228], [7.195, 4.767, 6.428], [3.489, 3.876, 9.198], [3.963, 0.486, 2.95], [9.113, 9.188, 7.559], [0.603, 3.413, 8.389], [5.482, 8.973, 3.897], [2.699, 4.195, 4.273], [0.243, 9.304, 4.748], [3.947, 9.971, 9.201]]}}, "structure_relaxed_by_dft": {"cubic_cell_side_angstrom": 10.275, "positions_angstrom": {"Al": [[9.777, 8.485, 10.212], [2.872, 7.83, 3.716], [5.345, 5.829, 4.41], [1.984, 1.899, 0.704]], "N": [[4.337, 4.343, 3.984], [4.478, 5.299, 9.39], [5.589, 10.072, 9.937], [7.074, 5.483, 4.888], [0.912, 6.467, 7.06], [4.859, 9.493, 2.294], [0.781, 0.632, 4.842], [7.485, 9.759, 7.921], [4.651, 7.455, 4.13], [5.512, 4.436, 1.478], [7.871, 5.675, 2.332], [9.127, 7.738, 8.525], [10.054, 4.829, 8.885], [0.986, 7.294, 9.909], [4.529, 9.749, 7.51], [2.287, 0.557, 2.429], [9.147, 9.001, 5.809], [2.102, 5.385, 5.256], [8.444, 1.076, 2.183], [2.063, 2.648, 4.568], [0.218, 10.02, 8.005], [7.218, 9.264, 3.6], [2.725, 3.556, 0.42], [1.442, 8.076, 4.871], [6.77, 3.058, 3.054], [2.623, 0.75, 9.544], [3.661, 8.496, 10.086], [10.013, 9.347, 3.098], [5.783, 7.195, 0.984], [3.136, 6.113, 1.19], [2.207, 4.115, 8.003], [5.677, 4.613, 7.13], [7.647, 3.22, 6.668], [0.401, 9.995, 0.536], [7.943, 5.979, 10.073], [0.244, 4.972, 1.252], [0.176, 2.561, 6.821], [8.412, 3.418, 0.724], [4.325, 10.263, 4.571], [8.223, 1.202, 5.004], [2.037, 8.173, 2.112], [8.325, 8.42, 1.135], [0.549, 2.279, 2.08], [6.144, 7.296, 8.061], [9.179, 3.675, 3.735], [0.373, 2.144, 9.678]], "O": [[8.351, 0.771, 10.008], [4.31, 2.025, 2.516], [9.744, 6.149, 4.515], [6.672, 2.009, 8.62], [4.434, 2.755, 8.536], [2.742, 1.165, 6.688], [6.368, 9.071, 5.778], [1.781, 4.463, 2.881], [5.27, 1.864, 6.279], [8.168, 5.792, 7.266], [3.664, 6.404, 7.151]], "Si": [[5.103, 8.791, 0.757], [7.19, 4.131, 1.741], [2.007, 4.87, 1.214], [5.008, 5.96, 7.952], [2.417, 7.575, 0.561], [7.775, 9.762, 5.128], [4.767, 5.787, 0.714], [0.938, 0.456, 9.287], [9.182, 1.797, 0.722], [2.32, 5.493, 6.966], [8.868, 2.29, 6.194], [1.087, 9.539, 2.022], [1.316, 1.537, 3.467], [0.813, 6.575, 5.351], [1.46, 1.745, 5.93], [6.046, 8.921, 7.42], [8.443, 5.341, 3.919], [8.435, 9.605, 2.402], [7.736, 6.709, 8.514], [8.11, 2.132, 3.5], [0.137, 3.852, 2.551], [5.779, 2.846, 7.519], [5.127, 3.383, 2.815], [9.23, 4.803, 0.088], [7.487, 6.936, 1.189], [0.241, 6.544, 8.574], [6.98, 0.554, 9.206], [4.215, 0.615, 6.216], [7.21, 4.797, 6.429], [3.497, 3.864, 9.191], [3.956, 0.491, 2.944], [9.146, 9.224, 7.538], [0.6, 3.401, 8.388], [5.464, 8.977, 3.899], [2.693, 4.18, 4.268], [0.238, 9.282, 4.745], [3.933, 9.977, 9.179]]}}, "run_times": ["melt and quench on the learned potential PET-MAD-S 1.6 (with VASP's single points, to correct its pressure), 6 runs (98 to 102 atoms): 3,548 to 6,134 s each on 4 vCPUs (AMD EPYC, Intel Xeon).", "r²SCAN+rVV10 relaxation in VASP, 6 runs (98 to 102 atoms): 244 to 397 s each on 16 vCPUs (AMD EPYC, Intel Xeon).", "r²SCAN response to a field in VASP, 4 runs (98 to 102 atoms): 904 to 1,037 s each on 16 vCPUs (AMD EPYC).", "r²SCAN+rVV10 force constants in VASP, 4 runs (98 to 102 atoms): 376 to 554 s each on 16 vCPUs (AMD EPYC).", "r²SCAN+rVV10 elastic constants in VASP, 6 runs (98 to 102 atoms): 556 to 1,007 s each on 16 vCPUs (AMD EPYC, Intel Xeon).", "HSE06 levels in VASP, 4 runs (98 to 102 atoms): 55 to 173 s each on 16 vCPUs (AMD EPYC, Intel Xeon).", "r²SCAN optical spectrum in VASP, 4 runs (98 to 102 atoms): 317 to 575 s each on 16 vCPUs (AMD EPYC)."]}